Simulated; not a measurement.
{"material": "V₃Si on BeTe(001)", "family": "semiconductors under one contact", "design": {"semiconductor": "BeTe", "face": "(001)", "contact": "V3Si"}, "name": "V₃Si on BeTe(001)", "semiconductor": "BeTe", "semiconductor_face": "(001)", "contact": "V3Si", "contact_structure": "A15", "contact_space_group": "Pm-3n", "spin": "none, so any magnetic order is left out", "terminating_element": null, "segregated_element": null, "method": "Periodic cells of alternating semiconductor and contact, each with two interfaces and its own orientation of the contact, which takes the strain. The learned potential PET-MAD chose each cell's endings and arrangement. Our DFT code then relaxed all but the semiconductor's middle in r²SCAN (PAW, 480 eV). A barrier joins r²SCAN's Fermi level to the bulk's HSE06 band edges through the electrostatic potential in that middle, with spin–orbit coupling in the valence edge. It and the interface energy are means of the cell's two interfaces. The interface energy is against the bulk semiconductor and the strained contact, whose strain energy is the learned potential's, at the chemical potentials given, which are in the middle of any range that is left free, and against the pure element for any added atoms. That with no reservoir has each cell at the potentials that favour it least, of those that the two crystals allow. A relaxation has settled once its forces are under 0.12 eV/Å and the next step promises under 0.03 eV, or once they are under 0.35 eV/Å and two steps have gained under 0.03 eV.", "check_against_measurements": {"summary": "The calculated electron barriers were compared with 84 published values, for cleanly laid metals and a few silicides on 16 semiconductors, and their difference between two semiconductors under one contact was 0.42 eV off (root mean square), or 0.38 eV without two partly finished cases. Diamond, SiC, GaN and ZnO were then set aside, as their barriers had been 0.6 to 1.2 eV off in separate checks of changing the contact, and on the other eleven it was 0.30 eV off, against 0.58 eV for predicting none, with barriers that were 0.16 eV too low on average, and nearly 0.4 eV on ZnS, ZnTe and CdTe. The difference between two contacts on one III–V crystal was worse than predicting none, and so was that between two nitrides or other such compounds on Si or Ge. On Ge, counting a later comparison, six of the seven contacts that were calculated under 0.35 eV measure 0.49 to 0.60. The ordered alloys, InAs, GaSb, AlSb, AlP, BP, BAs, BeTe, CdSe, the polar faces of CdS, compound contacts on any of these but Si and Ge, hole barriers, interface energies and the effect of changing the face are unchecked.", "properties": {"electron barrier": {"bar": "missed, with an error in a change of 0.42 eV, against a bar of 0.40 and 1.50 for predicting no change, once two partly finished cases are counted", "least_change_taken_as_resolved": "0.45 eV"}}, "failed": {"a barrier's change between two contacts on one III–V crystal": "an error in a change of 0.22 eV, against a bar of 0.40 and 0.17 for predicting no change", "a barrier's change between two nitrides or other such compounds on Si or Ge": "an error in a change of 0.36 eV, against a bar of 0.40 and 0.26 for predicting no change"}}, "notes": ["with one cell, the barrier is that of the arrangement found, and another search could give a different one", "every interface is clean and at 0 K; the search lets the outer 3 to 4 Å of each crystal mix, which for a reactive metal can take up most or all of the contact, as that may be only 11 Å thick", "the search is short and can miss the lowest arrangement, and the barriers have no image lowering or band bending", "the k-mesh is shifted to leave out the zone's centre, so states at a band's very edge aren't sampled; a negative barrier means that the Fermi level lies in the band, and its size is rough", "VASP supplied the band edges' small steps from the k-mesh to the true extrema, and the spin–orbit shift"], "caution": "Some of these results are doubtful; see the notes after them.", "electron_barrier_eV": 1.74, "hole_barrier_eV": 0.67, "hse06_band_gap_eV": 2.41, "interface_energy_J_per_m2": 1.36, "interface_energy_with_no_reservoir_J_per_m2": 2.03, "values_are": "means over the cells", "cells_without_a_result": 0, "barrier_standard_error_eV": 0.49, "barrier_standard_error_is": "from the difference between a cell's two interfaces", "chemical_potentials_against_the_elements_eV": {"Be": -0.47, "Te": -0.47, "V": -0.34, "Si": -1.01}, "cells": [{"contact_face": "(110)", "contact_strains_percent": [4.8, -1.2], "area_angstrom2": 96.1, "formula": "Be47Si18Te54V68", "electron_barrier_eV": 1.74, "hole_barrier_eV": 0.67, "interface_energy_J_per_m2": 1.36, "rough_electron_barriers_at_the_semiconductors_upper_and_lower_faces_from_the_field_in_its_middle_eV": [1.25, 2.23], "k_mesh": [4, 2, 1], "largest_force_eV_per_angstrom": 0.053, "relaxation_settled": true, "thickest_mixed_layer_angstrom": 0.4, "contact_atoms": 86, "contact_atoms_over_3.6_angstrom_from_the_semiconductors": 53, "structure_from_the_learned_potential": {"lattice_angstrom": [[8.005, 0.0, 0.0], [0.0, 12.007, 0.0], [0.311, 4.128, 36.511]], "species": ["V", "V", "V", "V", "V", "V", "Si", "Si", "Si", "Si", "Si", "Si", "V", "V", "V", "V", "V", "V", "V", "V", "V", "V", "V", "V", "Be", "V", "V", "V", "Te", "Te", "Te", "Te", "Te", "Te", "Be", "Be", "Be", "Be", "Te", "Te", "Te", "Te", "Te", "Te", "Be", "Be", "Be", "Be", "Be", "Be", "Te", "Te", "Te", "Te", "Te", "Te", "Be", "Be", "Be", "Be", "Be", "Be", "Te", "Te", "Te", "Te", "Te", "Te", "Be", "Be", "Be", "Be", "Be", "Be", "Te", "Te", "Te", "Te", "Te", "Te", "Be", "Be", "Be", "Be", "Be", "Be", "Te", "Te", "Te", "Te", "Te", "Te", "Be", "Be", "Be", "Be", "Be", "Be", "Te", "Te", "Te", "Te", "Te", "Te", "Be", "Be", "Be", "Be", "Be", "Be", "Te", "Te", "Te", "Te", "Te", "Te", "Be", "Be", "Be", "Be", "Be", "Be", "Te", "Te", "Te", "Te", "Te", "Te", "V", "V", "V", "V", "V", "V", "V", "V", "V", "V", "V", "V", "V", "V", "V", "V", "V", "Si", "Si", "Si", "Si", "Si", "Si", "V", "V", "V", "V", "V", "V", "V", "V", "V", "V", "V", "V", "V", "V", "V", "V", "V", "V", "Si", "Si", "Si", "Si", "Si", "Si", "V", "V", "V", "V", "V", "V", "V", "V", "V", "V", "V", "V"], "cartesian_positions_angstrom": [[2.65, 5.385, -15.853], [5.31, 10.339, -15.827], [5.319, 1.367, -15.866], [2.638, 2.34, -15.863], [0.005, 9.408, -15.759], [-0.047, 6.344, -15.789], [4.664, 3.857, -15.122], [3.288, 11.852, -15.107], [-0.684, 11.858, -15.098], [1.959, 7.87, -15.013], [5.995, 7.87, -15.019], [0.639, 3.886, -15.085], [3.918, 9.266, -14.199], [4.035, 6.45, -14.222], [6.747, 2.391, -14.279], [1.352, 10.421, -14.133], [1.264, 1.384, -14.296], [6.569, 5.321, -14.195], [3.98, 1.841, -13.654], [6.62, 9.878, -13.484], [5.28, 11.814, -13.558], [1.359, 5.851, -13.515], [2.669, 3.889, -13.536], [-0.03, 7.872, -13.369], [-0.336, 0.268, -12.928], [5.344, 7.479, -12.575], [2.565, 8.14, -12.548], [0.16, 3.365, -12.685], [4.477, 9.999, -11.63], [5.987, 1.804, -11.756], [3.457, 5.717, -11.639], [0.637, 9.937, -11.515], [-0.609, 5.783, -11.649], [2.118, 1.877, -11.742], [6.553, 8.808, -10.972], [5.824, 5.897, -9.812], [5.96, 1.903, -9.373], [1.862, 10.048, -9.29], [5.909, 4.003, -8.386], [1.942, 4.027, -8.571], [6.03, 11.83, -8.443], [6.099, 7.96, -8.663], [2.053, 7.849, -8.614], [2.031, 0.17, -8.482], [3.764, 4.007, -7.069], [0.126, 4.01, -7.084], [8.047, 0.01, -7.046], [3.971, 8.035, -7.139], [4.01, 0.008, -7.049], [0.101, 7.967, -7.121], [3.995, 2.008, -5.634], [4.006, 6.038, -5.676], [4.009, 9.991, -5.669], [-0.004, 2.01, -5.637], [-0.001, 6.008, -5.657], [0.012, 9.975, -5.674], [6.004, 10.006, -4.245], [6.004, 2.001, -4.245], [6.004, 6.004, -4.245], [2.001, 10.006, -4.245], [2.001, 2.001, -4.245], [2.001, 6.004, -4.245], [6.004, 12.007, -2.83], [6.004, 4.002, -2.83], [6.004, 8.005, -2.83], [2.001, 12.007, -2.83], [2.001, 4.002, -2.83], [2.001, 8.005, -2.83], [0.0, 8.005, -1.415], [0.0, 0.0, -1.415], [0.0, 4.002, -1.415], [4.002, 8.005, -1.415], [4.002, 0.0, -1.415], [4.002, 4.002, -1.415], [0.0, 10.006, 0.0], [0.0, 2.001, 0.0], [0.0, 6.004, 0.0], [4.002, 10.006, 0.0], [4.002, 2.001, 0.0], [4.002, 6.004, 0.0], [2.001, 6.004, 1.415], [2.001, 10.006, 1.415], [2.001, 2.001, 1.415], [6.004, 6.004, 1.415], [6.004, 10.006, 1.415], [6.004, 2.001, 1.415], [2.001, 8.005, 2.83], [2.001, 12.007, 2.83], [2.001, 4.002, 2.83], [6.004, 8.005, 2.83], [6.004, 12.007, 2.83], [6.004, 4.002, 2.83], [4.002, 4.002, 4.245], [4.002, 8.005, 4.245], [4.002, 0.0, 4.245], [8.005, 4.002, 4.245], [8.005, 8.005, 4.245], [8.005, 0.0, 4.245], [4.005, 6.001, 5.692], [3.998, 10.01, 5.652], [3.976, 1.996, 5.666], [0.013, 6.004, 5.688], [0.021, 10.01, 5.657], [7.995, 1.993, 5.662], [6.007, 10.014, 7.012], [5.981, 1.993, 7.029], [1.978, 1.99, 7.069], [6.015, 6.003, 7.091], [2.02, 9.92, 7.087], [2.011, 6.07, 7.13], [5.994, 8.078, 8.452], [6.018, 3.959, 8.472], [6.011, 11.988, 8.464], [1.987, 11.978, 8.499], [2.002, 3.975, 8.525], [1.892, 8.02, 8.574], [3.938, 8.048, 9.798], [4.008, -0.0, 9.836], [4.037, 3.984, 9.93], [7.974, -0.012, 9.91], [7.989, 3.784, 9.939], [5.877, 8.396, 10.881], [4.763, 1.901, 11.425], [7.69, 10.047, 11.445], [0.866, 1.889, 11.461], [3.581, 10.11, 11.476], [6.348, 5.918, 11.53], [2.289, 5.892, 11.542], [4.338, 7.581, 12.425], [4.204, 4.326, 12.475], [7.017, 3.526, 12.517], [1.568, 8.343, 12.472], [6.794, 0.417, 12.539], [6.964, 7.98, 13.328], [5.634, 9.991, 13.373], [1.594, 3.958, 13.419], [4.298, 11.981, 13.409], [2.898, 2.026, 13.449], [0.285, 5.966, 13.48], [0.36, 10.528, 14.059], [2.9, 9.407, 14.063], [0.191, 1.466, 14.103], [5.639, 2.489, 14.097], [5.561, 5.462, 14.119], [2.996, 6.5, 14.128], [4.953, 7.994, 14.903], [0.958, 7.997, 14.922], [7.587, 3.967, 14.958], [6.302, 11.97, 14.954], [3.615, 3.987, 14.958], [2.278, 12.003, 14.963], [6.981, 9.524, 15.674], [6.952, 6.48, 15.709], [4.284, 10.471, 15.709], [4.284, 1.495, 15.737], [1.602, 5.495, 15.731], [1.604, 2.463, 15.749], [4.29, 5.994, 16.521], [6.951, 1.973, 16.547], [1.624, 9.989, 16.515], [5.61, 3.976, 16.59], [0.293, 11.994, 16.592], [2.959, 7.992, 16.567], [5.639, 8.49, 17.382], [0.29, 4.464, 17.415], [2.957, 0.469, 17.421], [0.279, 7.514, 17.397], [2.939, 3.483, 17.422], [5.615, 11.5, 17.408], [2.287, 5.988, 18.182], [4.952, 1.97, 18.214], [7.628, 10.002, 18.195], [6.286, 5.991, 18.182], [0.943, 1.971, 18.228], [3.624, 9.994, 18.189], [4.278, 7.506, 18.952], [6.94, 3.491, 18.979], [1.612, 11.502, 19.011], [4.296, 4.468, 18.965], [6.966, 0.469, 19.015], [1.63, 8.489, 18.97], [1.619, 3.985, 19.806], [4.29, 11.986, 19.832], [6.961, 7.988, 19.784], [2.945, 1.969, 19.886], [5.632, 10.003, 19.862], [0.289, 5.987, 19.836]]}, "structure_relaxed_in_r2scan": {"lattice_angstrom": [[8.005, 0.0, 0.0], [0.0, 12.007, 0.0], [0.302, 4.111, 36.492]], "species": ["V", "V", "V", "V", "V", "V", "Si", "Si", "Si", "Si", "Si", "Si", "V", "V", "V", "V", "V", "V", "V", "V", "V", "V", "V", "V", "Be", "V", "V", "V", "Te", "Te", "Te", "Te", "Te", "Te", "Be", "Be", "Be", "Be", "Te", "Te", "Te", "Te", "Te", "Te", "Be", "Be", "Be", "Be", "Be", "Be", "Te", "Te", "Te", "Te", "Te", "Te", "Be", "Be", "Be", "Be", "Be", "Be", "Te", "Te", "Te", "Te", "Te", "Te", "Be", "Be", "Be", "Be", "Be", "Be", "Te", "Te", "Te", "Te", "Te", "Te", "Be", "Be", "Be", "Be", "Be", "Be", "Te", "Te", "Te", "Te", "Te", "Te", "Be", "Be", "Be", "Be", "Be", "Be", "Te", "Te", "Te", "Te", "Te", "Te", "Be", "Be", "Be", "Be", "Be", "Be", "Te", "Te", "Te", "Te", "Te", "Te", "Be", "Be", "Be", "Be", "Be", "Be", "Te", "Te", "Te", "Te", "Te", "Te", "V", "V", "V", "V", "V", "V", "V", "V", "V", "V", "V", "V", "V", "V", "V", "V", "V", "Si", "Si", "Si", "Si", "Si", "Si", "V", "V", "V", "V", "V", "V", "V", "V", "V", "V", "V", "V", "V", "V", "V", "V", "V", "V", "Si", "Si", "Si", "Si", "Si", "Si", "V", "V", "V", "V", "V", "V", "V", "V", "V", "V", "V", "V"], "cartesian_positions_angstrom": [[2.653, 5.38, -15.864], [5.327, 10.374, -15.803], [5.317, 1.36, -15.865], [2.666, 2.368, -15.854], [0.006, 9.411, -15.75], [-0.03, 6.36, -15.782], [4.664, 3.869, -15.156], [3.288, 11.876, -15.15], [-0.678, 11.864, -15.1], [1.983, 7.883, -15.046], [5.995, 7.861, -15.033], [0.625, 3.903, -15.118], [3.963, 9.264, -14.228], [4.001, 6.459, -14.247], [6.702, 2.411, -14.311], [1.36, 10.382, -14.19], [1.249, 1.437, -14.319], [6.576, 5.325, -14.24], [3.988, 1.87, -13.67], [6.603, 9.852, -13.479], [5.254, 11.804, -13.558], [1.375, 5.859, -13.556], [2.64, 3.875, -13.544], [-0.004, 7.864, -13.41], [-0.334, 0.268, -12.922], [5.34, 7.476, -12.571], [2.548, 8.097, -12.536], [0.198, 3.358, -12.72], [4.459, 9.953, -11.64], [6.019, 1.759, -11.769], [3.451, 5.736, -11.613], [0.656, 9.946, -11.548], [-0.609, 5.758, -11.684], [2.118, 1.842, -11.746], [6.603, 8.779, -11.002], [5.794, 5.91, -9.853], [5.944, 1.9, -9.381], [1.85, 10.044, -9.246], [5.908, 4.01, -8.414], [1.946, 4.019, -8.561], [6.018, 11.835, -8.424], [6.09, 7.967, -8.676], [2.048, 7.854, -8.575], [2.026, 0.16, -8.44], [3.797, 4.001, -7.07], [0.102, 4.012, -7.085], [8.025, 0.01, -7.029], [3.975, 8.035, -7.118], [4.012, 0.006, -7.022], [0.083, 7.967, -7.114], [3.995, 2.013, -5.629], [4.009, 6.029, -5.676], [4.011, 9.992, -5.655], [-0.006, 2.013, -5.638], [-0.004, 6.007, -5.659], [0.002, 9.975, -5.667], [6.004, 10.006, -4.245], [6.004, 2.001, -4.245], [6.004, 6.004, -4.245], [2.001, 10.006, -4.245], [2.001, 2.001, -4.245], [2.001, 6.004, -4.245], [6.004, 12.007, -2.83], [6.004, 4.002, -2.83], [6.004, 8.005, -2.83], [2.001, 12.007, -2.83], [2.001, 4.002, -2.83], [2.001, 8.005, -2.83], [0.0, 8.005, -1.415], [0.0, 0.0, -1.415], [0.0, 4.002, -1.415], [4.002, 8.005, -1.415], [4.002, 0.0, -1.415], [4.002, 4.002, -1.415], [0.0, 10.006, 0.0], [0.0, 2.001, 0.0], [0.0, 6.004, 0.0], [4.002, 10.006, 0.0], [4.002, 2.001, 0.0], [4.002, 6.004, 0.0], [2.001, 6.004, 1.415], [2.001, 10.006, 1.415], [2.001, 2.001, 1.415], [6.004, 6.004, 1.415], [6.004, 10.006, 1.415], [6.004, 2.001, 1.415], [2.001, 8.005, 2.83], [2.001, 12.007, 2.83], [2.001, 4.002, 2.83], [6.004, 8.005, 2.83], [6.004, 12.007, 2.83], [6.004, 4.002, 2.83], [4.002, 4.002, 4.245], [4.002, 8.005, 4.245], [4.002, 0.0, 4.245], [8.005, 4.002, 4.245], [8.005, 8.005, 4.245], [8.005, 0.0, 4.245], [4.01, 6.0, 5.691], [4.006, 10.014, 5.646], [3.979, 1.997, 5.669], [0.009, 6.009, 5.69], [0.017, 10.007, 5.657], [7.996, 1.996, 5.663], [6.006, 9.998, 7.028], [5.985, 2.001, 7.041], [1.977, 1.997, 7.079], [6.014, 6.011, 7.105], [2.029, 9.916, 7.071], [2.014, 6.065, 7.122], [6.004, 8.085, 8.502], [6.019, 3.965, 8.496], [6.018, 11.991, 8.474], [1.991, 11.972, 8.492], [1.993, 3.979, 8.534], [1.904, 8.019, 8.55], [3.918, 7.968, 9.844], [4.009, -0.012, 9.835], [4.02, 3.997, 9.948], [7.992, 0.004, 9.913], [7.996, 3.834, 10.004], [5.838, 8.475, 10.938], [4.722, 1.91, 11.415], [7.73, 10.077, 11.499], [0.834, 1.896, 11.454], [3.58, 10.084, 11.487], [6.323, 5.944, 11.528], [2.307, 5.924, 11.519], [4.333, 7.576, 12.436], [4.185, 4.342, 12.487], [6.966, 3.512, 12.503], [1.582, 8.354, 12.503], [6.753, 0.451, 12.532], [6.965, 7.989, 13.343], [5.624, 9.994, 13.371], [1.609, 3.966, 13.416], [4.308, 12.002, 13.41], [2.877, 2.04, 13.431], [0.284, 5.965, 13.469], [0.373, 10.495, 14.122], [2.929, 9.407, 14.087], [0.205, 1.478, 14.113], [5.629, 2.463, 14.064], [5.558, 5.488, 14.104], [2.987, 6.487, 14.115], [4.957, 7.98, 14.922], [0.976, 7.987, 14.936], [7.57, 3.958, 14.94], [6.312, 11.979, 14.952], [3.628, 3.992, 14.962], [2.276, 12.016, 14.997], [6.969, 9.504, 15.655], [6.979, 6.475, 15.689], [4.288, 10.497, 15.705], [4.274, 1.491, 15.727], [1.588, 5.461, 15.712], [1.628, 2.486, 15.725], [4.296, 5.987, 16.507], [6.964, 1.968, 16.519], [1.614, 9.984, 16.506], [5.612, 3.984, 16.602], [0.276, 11.978, 16.607], [2.971, 7.997, 16.575], [5.644, 8.48, 17.399], [0.301, 4.437, 17.412], [2.974, 0.464, 17.425], [0.283, 7.542, 17.391], [2.94, 3.49, 17.43], [5.623, 11.507, 17.408], [2.273, 5.975, 18.162], [4.967, 1.974, 18.198], [7.626, 9.999, 18.188], [6.3, 5.994, 18.155], [0.946, 1.96, 18.204], [3.63, 9.997, 18.177], [4.259, 7.507, 18.911], [6.947, 3.492, 18.95], [1.611, 11.501, 18.974], [4.309, 4.461, 18.926], [6.974, 0.453, 18.979], [1.63, 8.476, 18.935], [1.607, 3.967, 19.778], [4.291, 11.992, 19.803], [6.961, 7.992, 19.742], [2.943, 1.954, 19.876], [5.637, 9.994, 19.87], [0.281, 5.98, 19.845]]}}], "notes_on_the_results": {"notes": ["in cell 1 the two interfaces together are rich in the semiconductor's anions, as the search could choose among a face's endings and add atoms; a real contact with fewer to draw on could have another barrier", "the search could add or remove atoms at the chemical potentials given, as if from a reservoir, and the interface energy includes what that gained; had the two crystals been their only source, with pure elements left over, the same cells would give 2.03 J/m², or less if those elements reacted in turn"]}, "run_times": ["structure search with the learned potential PET-MAD, 2 runs (183 to 187 atoms): 1,053 to 1,218 s each on 16 vCPUs (AMD EPYC).", "r²SCAN relaxation in our DFT code (187 atoms): 453 s on 16 vCPUs (AMD EPYC).", "r²SCAN single point in our DFT code (187 atoms): 975 s on 16 vCPUs (AMD EPYC)."]}